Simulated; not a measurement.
{"formula": "LiYb3Cd2", "space_group": "P-3m1", "property": "electric field gradients and quadrupole couplings", "method": {"name": "r²SCAN", "program": "dft", "known_error": "In our tests on 74 crystals, 83 quadrupole couplings of various elements lay typically 10% from the measured ones, and within 25% four times in five, though small ones can be far off."}, "notes": ["The gradients are for atoms at rest. Vzz is the tensor's principal value of largest size. A coupling is the size of eQVzz/h, for the isotope's tabulated quadrupole moment Q (Stone, IAEA, INDC(NDS)-0833, 2021). A site's number counts its element's sites in the structure's order.", "Spin–orbit coupling is left out, which can move the gradients at and beside Yb. In our tests it moved some heavy elements' by next to nothing, and Bi's in Bi₂Se₃ by over half.", "The remaining notes are on the crystal's structure and ground state.", "r²SCAN binds trivalent Yb too weakly, by about 0.6 eV for each Yb atom beyond its usual error, and divalent YbCl₂ by 0.4, in our tests against measurement. It also puts Yb's filled 4f levels too high, which narrows the gap of a compound of divalent Yb or closes it."], "caution": "Some of these results are doubtful; see the notes after them.", "values": {"sites": {"Li": {"Vzz_1e21_V_per_m2": -0.01}, "Yb1": {"Vzz_1e21_V_per_m2": null}, "Yb2": {"Vzz_1e21_V_per_m2": null}, "Cd": {"Vzz_1e21_V_per_m2": 1.52, "asymmetry": 0.0}}}, "structure": {"cell": {"a": 5.313, "c": 6.516}, "sites": [["Li", "1a", 0, 0, 0], ["Yb", "1b", 0, 0, 0.5], ["Yb", "2d", "1/3", "2/3", 0.1771], ["Cd", "2d", "1/3", "2/3", 0.6824]], "relaxed_in": "r²SCAN", "starting_structure": "a guess, made by putting other elements into another crystal's structure, and relaxing or resizing it with learned potentials"}, "ground_state": {"method": "r²SCAN", "program": "dft", "energy_above_hull_meV_per_atom": 6, "magnetic_order": "none"}, "notes_on_the_results": {"notes": ["In 10²¹ V/m², Vzz comes out as +2.55 (asymmetry 0.00) at Yb1 and −0.68 (asymmetry 0.00) at Yb2. That isn't given as a value, since the f shell may be partly filled, and this calculation can't be relied on for which of its orbitals are filled.", "At Cd, a coarser mesh of k-points may change the gradient by up to a quarter, or by 0.04 × 10²¹ V/m² where it is small.", "At Li the asymmetry comes out as 0.00, with Vzz along c (towards a neighbouring Yb), and 7Li's coupling and highest NQR line as 0.014 and 0.007 MHz. Only Vzz is given as a value, and it shows only that the gradient is near zero, since in a metal so small a one may be mostly the k-mesh's noise.", "The remaining notes are on the crystal's structure and ground state.", "Spin–orbit coupling takes the ground state's density of states at the Fermi level from 1.09 to 2.37 per eV per atom. So large a change may come from a sharp peak, and is then unreliable."]}, "run_times": {"this_property": ["r²SCAN single point with electric field gradients (6 atoms, 3,159 k-points): 26 s on 16 vCPUs (Intel Xeon).", "r²SCAN single point with electric field gradients (6 atoms, 1,152 k-points): 52 s on 4 vCPUs (Intel Xeon).", "Together these used 10 vCPU-minutes."]}}